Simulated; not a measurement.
{"formula": "HgZnTe2", "space_group": "Pmn2_1", "property": "electric field gradients and quadrupole couplings", "method": {"name": "r²SCAN+rVV10", "program": "dft", "known_error": "These runs use's own PAW data, which differ from the ground state's."}, "notes": ["The gradients are for atoms at rest. Vzz is the tensor's principal value of largest size. A coupling is the size of eQVzz/h, for the isotope's tabulated quadrupole moment Q (Stone, IAEA, INDC(NDS)-0833, 2021). A site's number counts its element's sites in the structure's order.", "Spin–orbit coupling is left out, which can move the gradients at and beside Hg and Te. In our tests it moved some heavy elements' by next to nothing, and Bi's in Bi₂Se₃ by over half.", "We haven't compared a gradient at Hg with measurement, so the known error doesn't cover it.", "The remaining notes are on the crystal's structure and ground state.", "The ground state's two gaps alone don't show whether spin–orbit coupling has inverted the bands.", "With spin–orbit coupling a gap in r²SCAN+rVV10 is usually too narrow, unless the bands are inverted, so it needn't be nearer the real one than the gap without."], "caution": "The crystal's structure or ground state is in some doubt; see the notes after the results.", "values": {"sites": {"Hg": {"Vzz_1e21_V_per_m2": -3.01, "asymmetry": 0.5, "Vzz_axis": "at 32° to its shortest bond (to Te)", "isotope": "201Hg", "quadrupole_coupling_size_MHz": 28.1, "highest_NQR_line_MHz": 14.6}, "Zn": {"Vzz_1e21_V_per_m2": -0.61, "asymmetry": 0.75, "isotope": "67Zn", "quadrupole_coupling_size_MHz": 1.8, "highest_NQR_line_MHz": 0.497}, "Te1": {"Vzz_1e21_V_per_m2": 4.91, "asymmetry": 0.38}, "Te2": {"Vzz_1e21_V_per_m2": 6.31, "asymmetry": 0.11}}}, "structure": {"cell": {"a": 4.429, "b": 7.731, "c": 7.295}, "sites": [["Hg", "2a", 0, 0.0959, 0], ["Zn", "2a", 0, 0.421, 0.4995], ["Te", "2a", 0, 0.0993, 0.6144], ["Te", "2a", 0, 0.4362, 0.1357]], "relaxed_in": "r²SCAN+rVV10", "starting_structure": "a calculated one from the Alexandria database"}, "ground_state": {"method": "r²SCAN+rVV10", "program": "dft", "energy_above_hull_meV_per_atom": 18, "magnetic_order": "none"}, "notes_on_the_results": {"notes": ["The remaining notes are on the crystal's structure and ground state.", "Another structure of this formula, one built by analogy in space group I-42d, lies 16 meV per atom below the crystal.", "In r²SCAN+rVV10, a gap as narrow as this crystal's is often half the real one, or less."]}, "run_times": {"this_property": ["r²SCAN+rVV10 single point with electric field gradients (8 atoms, 160 k-points): 30 s on 4 vCPUs (Intel Xeon)."]}}